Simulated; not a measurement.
{"formula": "In2Te3", "space_group": "Cc", "property": "second-order optical susceptibility", "method": {"name": "r²SCAN perturbation theory to third order, for the electrons at low frequency with the ions held, on the structure from r²SCAN+rVV10", "program": "The DFT code, with our own scripts for the figures over directions", "known_error": "In our tests on CdTe, ZnGeP₂, GaAs and ZnO, whose gaps in r²SCAN are under 1.5 eV, the largest entries were 1.2, 1.2, 1.35 and 3.2 times those measured with infrared light (ZnO's by Zu et al., arXiv:2304.14532), and a smaller entry was far rougher."}, "notes": ["The response has local fields but no excitons, and keeps r²SCAN's own gap, which is about 0.9 eV on its k-mesh, though a mesh can miss the band edges.", "d is half of χ⁽²⁾, in Voigt's notation with x along a, y along b and z normal to both. Symmetry, and Kleinman's at low frequency, gives the entries that aren't listed, and all change sign in the inverted crystal.", "A powder's d is Kurtz and Perry's root mean square over orientations, which ignores phase matching. The largest d is a size, without its sign.", "The values leave out spin–orbit coupling.", "The remaining notes are on the crystal's structure and ground state.", "Without spin–orbit coupling, a narrow gap in r²SCAN+rVV10 of a compound of Sb, Te, Hg or Tl can be too wide as well as too narrow.", "With spin–orbit coupling a gap in r²SCAN+rVV10 is usually too narrow, so it needn't be nearer the real one than the gap without."], "values": {"powder_d_pm_per_V": 115, "largest_d_with_pump_and_harmonic_polarised_alike_pm_per_V": 259, "light_polarised_for_that_d": "at θ = 4° from z and φ = 0° from x", "d_pm_per_V": {"d33": -257, "d11": -75.4, "d31": 53.8, "d12": -27.3, "d13": -22.4, "d32": 22.2}, "refractive_indices_for_light_polarised": {"at θ = 86° from z and φ = 180° from x": 2.936, "along b": 2.961, "at θ = 4° from z and φ = 0° from x": 3.032}, "miller_ratio_pm_per_V": 0.237}, "structure": {"cell": {"a": 13.137, "b": 7.614, "c": 8.373, "beta": 120.33}, "sites": [["In", "4a", 0, 0.0663, 0], ["In", "4a", 0.1612, 0.4068, 0.4978], ["Te", "4a", 0.0127, 0.4236, 0.1094], ["Te", "4a", 0.2194, 0.0806, 0.6531], ["Te", "4a", 0.3605, 0.3752, 0.1109]], "relaxed_in": "r²SCAN+rVV10", "starting_structure": "a calculated one from the Open Quantum Materials Database"}, "ground_state": {"method": "r²SCAN+rVV10", "program": "dft", "energy_above_hull_meV_per_atom": 7, "magnetic_order": "none"}, "notes_on_the_results": {"notes": ["Miller's ratio is the powder's d over the cube of the mean linear susceptibility. The run bounds its own numerical error at 0.16 pm/V in an entry of d.", "The remaining notes are on the crystal's structure and ground state.", "The crystal lies 7 meV per atom above another structure of this formula, one from our own calculations in space group Cc too but with its atoms arranged differently."]}, "run_times": {"this_property": ["r²SCAN DFPT Raman tensors and χ⁽²⁾ with their ground state (10 atoms, 3×3×3 k-mesh, 252-point k-mesh for the density and further k-points of its own for the field's response): 30 min on 16 vCPUs (Intel Xeon)."]}}